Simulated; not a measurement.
{"fragment": "H2", "formula": "H2", "covered_by": "Br*, 7 in the cell, or 6.2 a nm²", "face": "Mo(110)", "about": "Part of a network of reactions for the thermal atomic layer deposition of Mo on itself. The slab was cut from the crystal at rev-vdW-DF2's lattice (a = 3.149 Å), and is 6.7 Å thick, with its lowest 50% of atoms held. In rev-vdW-DF2's tests of this slab with Cl, CO and an adatom, a finer k-mesh than the energies' moved an energy of adsorption by up to 0.03 eV (1.5%), a wider cell (where the site was the same) by 0.02 eV (0.8%), and more held layers by 0.02 eV (0.9%), where the percentages are of those energies' mean size. ", "method": "Plane-wave PAW DFT in our DFT code. rev-vdW-DF2 made the structures and vibrations, from starts that learned potentials proposed, and r²SCAN+rVV10, optB88-vdW and RPBE are single points on those structures. optB88-vdW is close kin to rev-vdW-DF2, so their agreement shows little. RPBE has no dispersion, so it binds large fragments too weakly, to the slab and to each other. A star marks what is adsorbed. Energies are electronic, with no zero-point energy unless they say so. PET-MAD ran with D3 dispersion. The slab is Mo64, with its lowest 32 atoms held, in a cell of 1.12 nm² by 25 Å, with a dipole correction. Its k-mesh is 2×2 shifted for structures and 3×3 for energies, which are extrapolated from a Gaussian smearing of 0.2 eV. Each energy had a search for lower electronic states. rev-vdW-DF2's also tested for a magnet, and the other methods have spin only where it found one. In a bond or a structure the slab's atoms are marked (s) and the layer's (l), and z is from the slab's highest atom under the layer alone. Atoms count as bonded within 1.22 times the sum of their covalent radii plus 0.1 Å, and hollows of different stacking aren't told apart. Wavenumbers are with the slab held still, so by the reduced mass the stretch of a bond to one of its atoms is too low, by up to about half where that atom is much the lighter. The layer is held still too, so the stretch of a heavy atom's bond to one of its light atoms can be several times too low. The layer's copies are spectators, and whatever the equation names is added to them. Every structure has that same count, which stay whole on the slab but are arranged anew, and its energy is taken against the layer alone, as its own search arranged it, which needn't be the lowest way. What is added can squeeze the spectators into the rest of a small cell, which can cost more than on a wide face at this coverage. Only a metal atom that is added, bare or in a complex, may bond to spectators, and not if one of its ligands is their like. Any other bond to one counts as another species, and so as another step. Whether such a layer would form, or last at a process's temperature, isn't tested here.", "the_layer_alone_in_rev-vdW-DF2": {"copies_by_their_bonds": {"Br to 3 Mo": 6, "Br to 4 Mo": 1}}, "known_errors": ["Against 9 binding energies of H, O and small molecules on Ru, Rh and Ir, derived from measurements, the mean absolute error was 0.33 eV (29% of the mean size) in rev-vdW-DF2, 0.49 (43%) in r²SCAN+rVV10, 0.33 (29%) in optB88-vdW and 0.29 (25%) in RPBE. In rev-vdW-DF2, all of them were too strong. RPBE's error is mostly that of NH₃ and two alkanes, which it binds too weakly or not at all. In rev-vdW-DF2, 7 differences between them of over 0.2 eV (0.61 on average) were 25% off, and 100% had the right sign. So rev-vdW-DF2 missed our pass mark (0.2 eV and 25%, with differences under 50% off and 85% right in sign). Trends between faces are barely tested. No measured case had a halogen, a precursor or a large ligand, or was on Mo or a compound.", "That check is of clean faces. Among spectators only two values were checked, water's binding among O on Ru and CO's barrier to burning among O on Rh (with 0.44 of a layer, against the measured 0.5), and the mean absolute error was 0.18 eV (20% of the mean size) in rev-vdW-DF2, 0.33 (37%) in r²SCAN+rVV10, 0.18 (21%) in optB88-vdW and 0.27 (30%) in RPBE. These are too few for a pass.", "A lower arrangement may exist. A fragment that is no step's reactant has seldom had such a start.", "Of 161 random states and tops on covered faces, a search twice as long from another seed found one lower by over 0.1 eV for 29 (18%), by 1.12 eV at most, and only a higher one for 25. It found one for 1 of the 2 that had none.", "In 14 random cases with no spin in the narrower cells, VASP's r²SCAN+rVV10 gave the saddles' heights over their two ends within 0.008 eV of this program's on average (1.0% of their mean size), and 0.04 eV at worst."], "search": "The learned potential PET-MAD relaxed 56 starts, and then 32 changes to the lowest. The starts brought the free molecule down onto the layer or into a hole in it, or took its poses from the clean face, so a lower form may lie behind a barrier. Some were set aside, as it left the surface (5 starts); it broke up (2 starts). Another learned potential relaxed the lowest again. DFT relaxed 4 of the proposed structures.", "reaction": "H2(g) → H2*", "its_energy_eV": {"covered": {"rev-vdW-DF2": -0.32, "r²SCAN+rVV10": -0.41, "optB88-vdW": -0.28, "RPBE": -0.07, "range": "0.34 eV, 126% of their mean size (0.13 eV without RPBE)", "signs": "agree"}, "clean": {"rev-vdW-DF2": -0.4, "r²SCAN+rVV10": -0.49, "optB88-vdW": -0.35, "RPBE": -0.21}}, "rise_from_the_clean_face_eV": {"rev-vdW-DF2": 0.08, "r²SCAN+rVV10": 0.09, "optB88-vdW": 0.08, "RPBE": 0.14, "range": "0.06 eV, of values near zero (0.01 eV without RPBE)", "signs": "agree"}, "entrance": "PET-MAD pressed the molecule through the layer onto the slab and lifted it off in several ways, and DFT relaxed only the highest point of the lowest one or two, with the height of its centre held and springs that keep its bonds from stretching far, which can raise it. A point whose layer then moved by over 0.8 Å is passed over, so the easiest way in may be lower. It lay 2.7 Å from the slab, and at -0.04 eV against the free molecule in rev-vdW-DF2. So no clear barrier over the gas was seen, but the potential may hide one further in.", "in_rev-vdW-DF2": {"bonded": "H to 1 Mo (×2)", "bonded_on_the_clean_face": "H to 1 Mo (×2)", "bonds_to_the_slab_Å": {"H1–Mo(s)": [1.92], "H2–Mo(s)": [1.92]}, "own_bonds_Å": {"H1–H2": 0.85}, "bader_charge_e": -0.12, "bader_charges_e": {"H1": -0.05, "H2": -0.07}, "work_function_eV": {"the_layer_alone": 4.38, "with_it": 4.35}, "wavenumbers_cm-1": "160 282 363 824 1459 2742", "to_the_nearest_spectators_Å": ["H2–Br(l) 2.99", "H2–Br(l) 3.34", "H2–Br(l) 3.34"], "structure_Å": "H1 0.00 0.00 1.68; H2 -0.68 0.51 1.73; Mo(s) -0.43 0.33 -0.16; Br(l) -3.12 2.23 2.02; Br(l) 0.30 3.68 2.05; Br(l) -3.35 -1.48 2.05"}, "doubts": ["Some of these results are doubtful; see the notes after them."], "notes_on_the_results": {"doubts": ["On PET-MAD 17 of 40 starts of H2* on the clean face broke up, so it may split as it lands. Its state is only the lowest that stayed whole."]}, "run_times": ["a search for a fragment's layers with the learned potential PET-MAD (78 atoms): 1,186 s on 16 vCPUs (AMD EPYC).", "anneals by molecular dynamics, and relaxations with a learned potential, and not DFT (71 atoms): 87 s on one shared H100.", "relaxations with a learned potential, and not DFT, 2 runs (71 to 73 atoms): 1 to 2 s each on one shared H100.", "rev-vdW-DF2 relaxation of a slab in our DFT code, 9 runs (71 to 73 atoms): 37 to 364 s each on 16 vCPUs (AMD EPYC, Intel Xeon).", "rev-vdW-DF2 single point on a slab in our DFT code, with a search for lower electronic states, 5 runs (71 to 73 atoms): 45 to 857 s each on 16 vCPUs (AMD EPYC, Intel Xeon).", "a search for a fragment's poses with the learned potential PET-MAD (66 atoms): 113 s on 16 vCPUs (AMD EPYC).", "a search for a fragment's poses among spectators with the learned potential PET-MAD (73 atoms): 394 s on 16 vCPUs (AMD EPYC).", "r²SCAN+rVV10 single point on a slab in our DFT code, with a search for lower electronic states, 3 runs (71 to 73 atoms): 136 to 154 s each on 16 vCPUs (AMD EPYC).", "optB88-vdW single point on a slab in our DFT code, with a search for lower electronic states, 3 runs (71 to 73 atoms): 45 to 148 s each on 16 vCPUs (AMD EPYC, Intel Xeon).", "RPBE single point on a slab in our DFT code, with a search for lower electronic states, 3 runs (71 to 73 atoms): 45 to 79 s each on 16 vCPUs (AMD EPYC, Intel Xeon).", "rev-vdW-DF2 force constants of an adsorbate by finite differences in our DFT code (73 atoms): 318 s on 16 vCPUs (Intel Xeon).", "rev-vdW-DF2 relaxation with a molecule's height held in our DFT code, with the learned potential PET-MAD choosing the steps, 2 runs (73 atoms): 119 to 539 s each on 16 vCPUs (Intel Xeon)."]}